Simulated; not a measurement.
{"step": "Al(CH3)3* → Al(CH3)2* + CH3*", "face": "IrAl(110)", "about": "Part of a network of reactions for the thermal atomic layer deposition of IrAl on itself. The slab was cut from the crystal at rev-vdW-DF2's lattice (a = 3.006 Å), and is 6.5 Å thick, with its lowest 50% of atoms held and Al and Ir outermost. In rev-vdW-DF2 it had the lowest surface energy, by only 1 to 3%, of 8 endings of 5 low-index faces that aren't polar, each in its smallest cell, at chemical potentials midway between those of the film's equilibria with its two neighbouring solids. In rev-vdW-DF2's tests of this slab with Cl, CO and an adatom, a finer k-mesh than the energies' moved an energy of adsorption by up to 0.04 eV (2.2%), a wider cell (where the site was the same) by 0.02 eV (1.0%), and more held layers by 0.08 eV (4.1%), where the percentages are of those energies' mean size.", "method": "Plane-wave PAW DFT in our DFT code. rev-vdW-DF2 made the structures and vibrations, from starts that learned potentials proposed, and r²SCAN+rVV10, optB88-vdW and RPBE are single points on those structures. optB88-vdW is close kin to rev-vdW-DF2, so their agreement shows little, and RPBE has no dispersion, so it binds large fragments too weakly. A star marks what is adsorbed. Each fragment is alone in its cell on a clean face, where a film that grows is crowded and rough. Energies are electronic, with no zero-point energy unless they say so. The slab is Al32Ir32, with its lowest 32 atoms held, in a cell of 1.02 nm² by 25 Å, with a dipole correction. Its k-mesh is 2×2 shifted for structures and 3×3 for energies, which are extrapolated from a Gaussian smearing of 0.2 eV. Each energy had a search for lower electronic states. rev-vdW-DF2's also tested for a magnet, and the other methods have spin only where it found one. Wavenumbers are with the slab held still, so by the reduced mass the stretch of a bond to one of its atoms is too low, by up to about half where that atom is much the lighter. Reactants and products are each at their lowest found, and apart, from runs that aren't among those timed here. For a metal complex that any cycle doses, a whole silane, H2, O2, O3 and N2O, that is only among the forms in which it lands from the gas. Free molecules and solids were relaxed in rev-vdW-DF2 too, in cells and meshes of their own, and each method has one cutoff for them and the slab. Atoms count as bonded within 1.22 times the sum of their covalent radii plus 0.1 Å, and hollows of different stacking aren't told apart.", "search": "The learned potential PET-MAD began 18 scans and 40 guesses with the bonds half made, and refined the lowest, which it also tried at 24 other places. Another learned potential climbed from 32 copies of the lowest tops. A second search began from a low pose of Al(CH3)3* that DFT had relaxed, and DFT also tried pulling that apart. DFT tried 3 of the lowest paths, and a lower one may exist. Moves between sites and conformers are taken to be faster than the step. One calculator jumped between all these structures, which is the likely cause of any warning on its trajectory's energy.", "known_errors": ["Against 15 barriers of small molecules on Ru, Rh, Ir and NiAl, derived from measurements (three are those of functionals that match molecular beams, one of them RPBE), the mean absolute error was 0.41 eV (46% of the mean size) in rev-vdW-DF2, 0.50 (55%) in r²SCAN+rVV10, 0.35 (39%) in optB88-vdW and 0.16 (18%) in RPBE. On average rev-vdW-DF2 put the 7 from the gas 0.56 eV (77%) too low, the 5 splittings on the surface 0.29 eV (31%) too low and the 3 recombinations 0.28 eV (22%) too high. In rev-vdW-DF2, 29 differences between them of over 0.2 eV (0.87 on average) were 58% off, and 86% had the right sign. So rev-vdW-DF2 missed our pass mark (0.2 eV and 25%, with differences under 50% off and 85% right in sign). RPBE met it. Trends between faces are barely tested. No measured case had a halogen, a precursor or a large ligand, or was on Mo or a silicide.", "In all 26 whole reactions that were checked against tabulated enthalpies (of metal halides, carbonyls and RuO₄), all four methods put the way from the gaseous precursor to the film too far uphill, by a mean 1.6 to 1.9 eV a molecule (47% to 57% of the mean size). Their spread doesn't show this error, and how it's shared among the steps is unknown.", "A random 162 steps were searched again on PET-MAD alone, about three times as hard and from another seed. In rev-vdW-DF2 its top was over 0.1 eV lower (about 14% of a typical barrier) in 24, and that much higher in 11. Only 10 of the lower ones were converged saddles that lead to the products, and those were at most 0.5 eV lower.", "As a test of the program alone, VASP made r²SCAN+rVV10 single points on the same structures for 1099 steps of smaller fragments without spin. Its barriers differed from our DFT code's by a mean 0.004 eV (0.6% of their mean size), and by at most 0.03."], "outcome": "In DFT a rough band between a minimum of the reactants and one of the products showed no saddle above both, so the top is the highest minimum on it.", "top_above_the_reactants_eV": {"rev-vdW-DF2": 0.0, "r²SCAN+rVV10": 0.0, "optB88-vdW": 0.0, "RPBE": 0.0, "range": "0.00 eV, of values near zero (0.00 eV without RPBE)"}, "top_above_the_free_molecule_eV": {"rev-vdW-DF2": -1.81, "r²SCAN+rVV10": -2.07, "optB88-vdW": -1.77, "RPBE": -0.77, "range": "1.30 eV, 81% of their mean size (0.30 eV without RPBE)", "signs": "agree"}, "reaction_energy_eV": {"rev-vdW-DF2": -0.26, "r²SCAN+rVV10": -0.34, "optB88-vdW": -0.17, "RPBE": -0.28, "range": "0.17 eV, 65% of their mean size (0.17 eV without RPBE)", "signs": "agree"}, "rates": {"about": "By transition-state theory, at kT/h over the highest in free energy of the top and the two sides, with no tunnelling, diffusion or count of equivalent paths. Where two fragments meet, a constant is per site, and is to be multiplied by both coverages. The adsorbate's atoms vibrate harmonically on a rigid slab, with imaginary modes and those under 50 cm⁻¹ raised to that, which understates the entropy of what is loosely bound.", "°C": [200, 300, 400], "forward": "In every method its free energy only falls, so it's at the theory's ceiling of kT/h, about 1e13 per s.", "backward": {"rev-vdW-DF2_zero_point_change_to_the_top_eV": -0.03, "rev-vdW-DF2_prefactor_over_the_top_at_300_°C_per_s": "1.1e+13", "log10_rate_constant_per_s": {"rev-vdW-DF2": [10.4, 11.0, 11.3], "r²SCAN+rVV10": [9.6, 10.3, 10.8], "optB88-vdW": [11.4, 11.8, 12.0], "RPBE": [10.3, 10.8, 11.2], "range": [1.8, 1.5, 1.2], "range_without_RPBE": [1.8, 1.5, 1.2]}}, "from_the_gas": {"about": "Of an ideal gas that is trapped at every collision, and then either leaves or takes this step, on 15 sites a nm².", "collisions_per_site_and_s_at_10_Pa": [9500.0, 8600.0, 8000.0], "log10_chance_per_collision": {"rev-vdW-DF2": [0.0, 0.0, 0.0], "r²SCAN+rVV10": [0.0, 0.0, 0.0], "optB88-vdW": [0.0, 0.0, 0.0], "RPBE": [0.0, 0.0, 0.0], "range": [0.0, 0.0, 0.0], "range_without_RPBE": [0.0, 0.0, 0.0]}}}, "in_rev-vdW-DF2": {"apart": {"Al(CH3)3*": "Al to 2 Al and 2 Ir; C to 1 Ir", "Al(CH3)2*": "Al to 2 Al and 2 Ir; C to 1 Ir", "CH3*": "C to 1 Ir"}, "along_the_path": {"before": {"eV_against_the_top_on_the_structures_mesh": 0.0, "parting_Al1–C6_Å": 2.62, "bonded": "Al to 2 Al and 2 Ir; C to 1 Ir"}, "top": {"eV_against_the_top_on_the_structures_mesh": 0.0, "parting_Al1–C6_Å": 2.62, "bonded": "Al to 2 Al and 2 Ir; C to 1 Ir"}, "after": {"eV_against_the_top_on_the_structures_mesh": -0.03, "parting_Al1–C6_Å": 3.11, "bonded": "Al to 1 Ir; C to 1 Ir"}}, "at_the_top": {"bonds_to_the_slab_Å": {"Al1–Ir(s)": [2.52, 2.94], "Al1–Al(s)": [3.07, 3.09], "C6–Ir(s)": [2.2]}, "own_bonds_Å": {"Al1–C2": 1.99, "Al1–C10": 1.99}, "bader_charge_e": 0.43, "bader_charges_e": {"Al1": 2.16, "C2": -0.7, "C6": -0.29, "C10": -0.71}, "work_function_eV": {"clean": 5.22, "with_it": 5.03}, "d_band_centre_of_the_bonded_atoms_when_clean_eV": -1.69, "largest_move_of_a_slab_atom_Å": 0.24, "wavenumbers_cm-1": "60i 44 49 79 121 130 134 151 174 200 215 252 423 549 559 609 638 643 695 727 756 1173 1180 1200 1383 1391 1392 1398 1413 1429 2902 2908 2909 2955 2976 2976 2986 2989 3007", "structure_Å": "Al1 0.00 0.00 2.10; C2 1.43 -0.87 3.17; H3 1.90 -1.76 2.74; H4 1.03 -1.15 4.16; H5 2.24 -0.14 3.33; C6 -1.47 -2.17 2.11; H7 -1.96 -1.36 2.68; H8 -0.55 -2.47 2.62; H9 -2.16 -3.02 2.19; C10 -1.30 1.06 3.16; H11 -0.87 2.07 3.33; H12 -2.30 1.23 2.72; H13 -1.45 0.60 4.15; Al(s) -2.02 0.85 -0.05; Al(s) 1.49 -1.63 -0.05; Ir(s) 0.61 0.85 -0.19; Ir(s) -1.17 -1.68 -0.01"}}, "notes_on_the_results": {"doubts": ["Al(CH3)3* is 0.23 eV higher in rev-vdW-DF2 in the lowest pose found with no bond past the usual limit."]}, "run_times": ["a search for a fragment's poses with the learned potential PET-MAD (77 atoms): 707 s on 16 vCPUs (Intel Xeon).", "a search for a step's saddles with the learned potential PET-MAD, 2 runs (77 atoms): 595 to 745 s each on 16 vCPUs (AMD EPYC).", "rev-vdW-DF2 search for a saddle and its ends in our DFT code, with the learned potential PET-MAD choosing the steps, 4 runs (77 atoms): 151 to 3,943 s each on 16 vCPUs (AMD EPYC, Intel Xeon).", "rev-vdW-DF2 relaxation of a slab in our DFT code (64 atoms): 18 s on 16 vCPUs (AMD EPYC).", "rev-vdW-DF2 single point on a slab in our DFT code, with a search for lower electronic states, 3 runs (64 to 77 atoms): 13 to 227 s each on 16 vCPUs (AMD EPYC).", "r²SCAN+rVV10 single point on a slab in our DFT code, with a search for lower electronic states, 2 runs (64 to 77 atoms): 79 to 227 s each on 16 vCPUs (AMD EPYC, Intel Xeon).", "optB88-vdW single point on a slab in our DFT code, with a search for lower electronic states, 2 runs (64 to 77 atoms): 30 to 35 s each on 16 vCPUs (AMD EPYC).", "RPBE single point on a slab in our DFT code, with a search for lower electronic states, 2 runs (64 to 77 atoms): 19 to 93 s each on 16 vCPUs (AMD EPYC).", "searches for saddles and their ends with a learned potential, and not DFT (77 atoms): 19 s on one shared H100.", "rev-vdW-DF2 force constants of an adsorbate by finite differences in our DFT code, 3 runs (77 atoms): 308 to 662 s each on 16 vCPUs (AMD EPYC, Intel Xeon)."]}